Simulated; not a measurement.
{"formula": "KBaOsO4", "space_group": "I4mm", "property": "Mössbauer parameters", "of": {"nucleus": "189Os"}, "method": {"name": "r²SCAN", "program": "dft", "known_error": "These runs use the DFT code's usual PAW data, as the ground state did."}, "notes": ["The parameters are for atoms at rest. Velocities are for the γ ray of 36.2 keV. The coupling is eQVzz, for the ground level's tabulated quadrupole moment Q of +860 mb (Stone, IAEA, INDC(NDS)-0833, 2021).", "The hyperfine field rests on the calculated magnetic order, leaves out its orbital and dipolar parts, which can be as large, and isn't given as a value. It has hardly been tested at this nucleus, and may be several times off.", "The isomer shift is against a source of ¹⁸⁹Ir, from the density at the nucleus by a straight line that is fitted to the measured shifts of 5 sites. So few sites, none of them in an alloy, make the known error itself unsure, and three of them are complex ions, which we calculated in salts of our own choice. We haven't compared this nucleus's calculated couplings with measured ones.", "Spin–orbit coupling is left out, which can move the gradients at and beside Os. In our tests it moved some heavy elements' by next to nothing, and Bi's in Bi₂Se₃ by over half.", "The gradients are those of the magnetic state, whose order, uneven filling of the orbitals or slight distortion can give a site a gradient or an asymmetry that the structure's symmetry forbids.", "The gradient at Os depends on how its open d shell is filled, which spin–orbit coupling, left out here, can change. In our tests on four salts of Fe with nearly degenerate d orbitals, the splittings were mostly 1.6 to 3 times too large.", "The remaining notes are on the crystal's structure and ground state.", "The magnetic orders were compared without spin–orbit coupling, which is strong on Os, and can change which is lowest.", "r²SCAN can choose the wrong magnetic order, or give one to a crystal that really has none."], "caution": "The crystal's structure or ground state is in some doubt; see the notes after the results.", "values": {"sites": {"Os": {"isomer_shift_mm_per_s": 0.28, "quadrupole_coupling_mm_per_s": -21.69, "Vzz_1e21_V_per_m2": -30.5, "asymmetry": 0.0, "Vzz_axis": "along c (towards a neighbouring O)", "contact_hyperfine_field_T": null}}}, "structure": {"cell": {"a": 3.925, "c": 13.407}, "sites": [["K", "2a", 0, 0, 0], ["Ba", "2a", 0, 0, 0.3027], ["Os", "2a", 0, 0, 0.6438], ["O", "2a", 0, 0, 0.5005], ["O", "2a", 0, 0, 0.7945], ["O", "4b", 0, 0.5, 0.15]], "relaxed_in": "r²SCAN", "starting_structure": "a calculated one from the Alexandria database"}, "ground_state": {"method": "r²SCAN", "program": "dft", "energy_above_hull_meV_per_atom": 3, "magnetic_order": "antiferromagnetic"}, "notes_on_the_results": {"notes": ["At Os the calculation gives a contact hyperfine field of size 88.2 T.", "By Löwdin's projections in the DFT code, Os's d orbitals hold 5.79 electrons, and dxy + dx²−y² − (dxz + dyz)/2 − dz² is −0.13, with z along the axis of Vzz. These counts move charge from anions to cations, so they compare only between sites with like neighbours, and to about 0.03 electron. A positive imbalance makes Vzz more positive, but uneven p orbitals, which aren't counted, often outweigh it.", "The remaining notes are on the crystal's structure and ground state.", "Without a U, the gap in r²SCAN of a compound with moments on an open d shell can be several times too narrow."]}, "run_times": {"this_property": ["r²SCAN single point with electric field gradients (14 atoms, 200 k-points, spin-polarised): 68 s on 4 vCPUs (Intel Xeon).", "r²SCAN single point (14 atoms, 200 k-points, spin-polarised): 46 s on 16 vCPUs (Intel Xeon).", "Together these used 17 vCPU-minutes."]}}